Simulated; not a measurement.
{"formula": "La5ScMg2", "space_group": "I4/mmm", "property": "altermagnetism and spin splitting", "method": {"name": "r²SCAN", "program": "dft", "known_error": "Its classing of a given order agreed with a second analysis for all 137 antiferromagnets in our tests, so it is as sure as the calculated order and structure."}, "caution": "The crystal's structure or ground state is in some doubt; see the notes after the results.", "structure": {"cell": {"a": 8.191, "c": 7.817}, "sites": [["La", "2a", 0, 0, 0], ["La", "8f", 0.25, 0.25, 0.25], ["Sc", "2b", 0, 0, 0.5], ["Mg", "4c", 0, 0.5, 0]], "relaxed_in": "r²SCAN", "starting_structure": "a calculated one from the Alexandria database"}, "values": {"is_altermagnet": false, "largest_spin_moment_within_a_sphere_μB": 0.2}, "ground_state": {"method": "r²SCAN", "program": "dft", "energy_above_hull_meV_per_atom": 94, "magnetic_order": "antiferromagnetic", "kind_of_order_is_decided_in_this_method": false}, "notes_on_the_results": {"notes": ["In the calculated order, spins are opposed in all of the La1–La1 pairs at 6.99 Å and in none at 7.82 Å. An element's sites are numbered as they come in the structure. The real crystal's pattern can be another.", "It isn't an altermagnet, since a translation takes one spin's atoms to the other's, which makes the two spins' bands the same at every k-point. None of the orders that were searched is one.", "The remaining notes are on the crystal's structure and ground state.", "The magnetic order is undecided, since the lowest states are too close to rank with confidence. Only some starts reach its moments, and DFT often gives such a metal moments that the real one lacks, so this one's may not be real."]}}